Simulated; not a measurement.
{"formula": "Zr3CSb", "space_group": "Cmcm", "property": "electric field gradients and quadrupole couplings", "method": {"name": "r²SCAN", "program": "dft", "known_error": "In our tests on 74 crystals, 83 quadrupole couplings of various elements lay typically 10% from the measured ones, and within 25% four times in five, though small ones can be far off."}, "notes": ["The gradients are for atoms at rest. Vzz is the tensor's principal value of largest size. A coupling is the size of eQVzz/h, for the isotope's tabulated quadrupole moment Q (Stone, IAEA, INDC(NDS)-0833, 2021). A site's number counts its element's sites in the structure's order.", "Spin–orbit coupling is left out, which can move the gradients at and beside Sb. In our tests it moved some heavy elements' by next to nothing, and Bi's in Bi₂Se₃ by over half."], "caution": "Some of these results are doubtful; see the notes after them.", "values": {"sites": {"Zr1": {"Vzz_1e21_V_per_m2": 15.4, "asymmetry": 0.95, "isotope": "91Zr", "quadrupole_coupling_size_MHz": 65.5, "highest_NQR_line_MHz": 17.5}, "Zr2": {"Vzz_1e21_V_per_m2": 5.51, "asymmetry": 0.31, "isotope": "91Zr", "quadrupole_coupling_size_MHz": 23.4, "highest_NQR_line_MHz": 6.9}, "C": {"Vzz_1e21_V_per_m2": -0.27, "asymmetry": 0.83}, "Sb": {"Vzz_1e21_V_per_m2": 5.47, "asymmetry": 0.46, "Vzz_axis": "along b", "isotope": "121Sb", "quadrupole_coupling_size_MHz": 71.8, "highest_NQR_line_MHz": 20.7}}}, "structure": {"cell": {"a": 3.588, "b": 11.62, "c": 9.018}, "sites": [["Zr", "4c", 0, 0.0484, 0.25], ["Zr", "8f", 0, 0.3752, 0.0477], ["C", "4a", 0, 0, 0], ["Sb", "4c", 0, 0.7477, 0.25]], "relaxed_in": "r²SCAN", "starting_structure": "a calculated one, made by putting other elements into a structure from the Materials Project or the Crystallography Open Database and relaxing it with the learned potential PET-OMat"}, "ground_state": {"method": "r²SCAN", "program": "dft", "energy_above_hull_meV_per_atom": 0, "magnetic_order": "none"}, "notes_on_the_results": {"notes": ["By Löwdin's projections, Sb's p orbital along the axis of Vzz holds 1.22 electrons, and the two across it 1.27 each on average. These counts move charge from anions to cations, so they compare only between sites with like neighbours, and to about 0.03 electron. In our tests an imbalance of under 0.2 electron followed the gradient poorly.", "At Zr1, Zr2 and C, a coarser mesh of k-points may change the gradient by up to a quarter, or by 0.04 × 10²¹ V/m² where it is small.", "Where the asymmetry is near 1, Vzz's sign and axis say little."]}, "run_times": {"this_property": ["r²SCAN single point with electric field gradients, 2 runs (10 atoms): 12 s (960 k-points) and 24 s (2,304 k-points) on 16 vCPUs (AMD EPYC).", "r²SCAN single point (10 atoms, 576 k-points): 40 s on 4 vCPUs (AMD EPYC).", "Together these used 12 vCPU-minutes."]}}